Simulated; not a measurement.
{"formula": "PdPt2AgB", "space_group": "P4/mmm", "property": "plasma frequency and Fermi velocity", "method": {"name": "r²SCAN", "program": "The DFT code and BoltzTraP2 26.3.1", "known_error": "In our tests on 28 metals, its plasma frequencies missed the measured ones by 13% in the median and were mostly too high, most of all in the magnets Fe and FeSn, at 1.7 and 2.6 times the measured."}, "notes": ["BoltzTraP2 interpolated the bands from 1662 irreducible k-points. The sums over the Fermi surface are at 300 K, without spin–orbit coupling. The plasma frequency is Drude's, unscreened. All electrons are taken to have one mean free path λ, which isn't calculated. Correlations that make electrons heavier are left out."], "structure": {"cell": {"a": 4.143, "c": 4.245}, "sites": [["Pd", "1a", 0, 0, 0], ["Pt", "2e", 0, 0.5, 0.5], ["Ag", "1c", 0.5, 0.5, 0], ["B", "1b", 0, 0, 0.5]], "relaxed_in": "r²SCAN", "starting_structure": "a calculated one from the Alexandria database"}, "values": {"plasma_frequency_eV": 2.37, "rms_fermi_velocity_1e5_m_per_s": 5.27, "resistivity_times_mean_free_path_1e-16_ohm_m2": 51.9, "lowest_plasma_frequency_eV": 2.26, "highest_plasma_frequency_eV": 2.42, "resistivity_times_mean_free_path_along_best_axis_1e-16_ohm_m2": 42.9, "resistivity_times_mean_free_path_along_worst_axis_1e-16_ohm_m2": 58.1}, "ground_state": {"method": "r²SCAN", "program": "dft", "energy_above_hull_meV_per_atom": 75, "magnetic_order": "none"}, "notes_on_the_results": {"notes": ["The plasma frequency is 2.42 eV in the ab plane and 2.26 along c, with a root mean square of 2.37. On their own k-mesh, these sums have 0.11 states per eV and atom at the Fermi level.", "The resistivity times λ is 58.1 × 10⁻¹⁶ Ω m² in the ab plane and 42.9 along c, with a harmonic mean of 51.9."]}, "run_times": {"this_property": ["r²SCAN single point with band energies, 5 runs (5 atoms, 588 k-points): from 9 s (bands at 105 k-points) to 22 s (bands at 320 k-points) on 4 vCPUs (Intel Xeon), summing to 76 s.", "r²SCAN single point with band energies, 2 runs (5 atoms, 588 k-points): 7 s (bands at 624 k-points) and 13 s (bands at 1,662 k-points) on 16 vCPUs.", "BoltzTraP2, band interpolation and Boltzmann transport, 4 runs (5 atoms, 3 bands): from 8 s (105 irreducible k-points) to 22 s (1,662 irreducible k-points) on 4 vCPUs (AMD EPYC), summing to 46 s.", "Together these used 13 vCPU-minutes."]}}